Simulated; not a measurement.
{"formula": "La5CoAg2", "space_group": "Pbam", "property": "relaxed structure and formation energy", "method": {"name": "r²SCAN", "program": "dft", "known_error": "On alloys and other crystals with few anions or none in our tests, it missed measured formation enthalpies by 0.05 eV per atom and volumes by 1.5% on average. Its competing phases and elements may have used any of our builds. Put on one zero, their energies agreed within 0.13 meV per atom in nine of ten, but about one magnetic run in fifty ended in another state."}, "notes": ["A learned potential took the relaxation's first steps, and DFT finished it. No distortion of lower symmetry was looked for, except any that an order of spins or orbitals brings, so the crystal may be unstable against one.", "The hull is built from a list of measured and predicted phases of these elements, in the same method. Most of those were relaxed by a learned potential and then loosely by DFT, which in a few left the potential's cell as it was.", "In our tests the cohesive energies of 22 transition metals missed by 0.4 eV per atom on average, and a compound carries its elements' errors in proportion.", "The states at the Fermi level are averaged over about 0.1 eV.", "A label such as La1 counts that element's sites, in the structure's order.", "The formation energy is relative to double hcp La, ferromagnetic fcc Co (lower in r²SCAN than its usual form) and fcc Ag.", "Our list of phases has no other structure of this formula, so none was compared.", "r²SCAN puts the magnetic metals Cr, Fe and Co too low in energy beside many of their compounds, so one that has been made can seem unstable, most of all where that element is among its competing phases. In our tests, the formation energies of CoSb, Co₂P, Zr₂Co, HfCo₂, FeGe, FeSi and Cr₃Si lay about 0.1 to 0.2 eV per atom above measured ones, but those of Pt's alloys with Cr or Fe (CrPt₃, FePt, FePt₃ and Fe₃Pt) lay about as far below."], "caution": "Some of these results are doubtful; see the notes after them.", "values": {"formation_energy_eV_per_atom": -0.138, "energy_above_hull_meV_per_atom": 23, "cohesive_energy_eV_per_atom": 3.9, "band_gap_eV": 0.0, "states_at_fermi_level_per_eV_per_atom": 1.14, "unenhanced_sommerfeld_coefficient_mJ_per_K2_per_mol_of_atoms": 2.69, "density_g_per_cm3": 6.69, "volume_Å3_per_atom": 30.06, "magnetic_order": "ferromagnetic", "kind_of_order_is_decided_in_this_method": false, "net_moment_μB_per_formula_unit": 0.27, "dimensions_of_bonding": 3, "is_polar": false, "nearest_neighbours_Å": {"La–Co": 2.65, "La–Ag": 3.11}, "neighbours": {"La1": "4 Ag at 3.11 Å and 10 La at 3.80 to 4.18 Å", "La2": "1 Co at 2.98 Å, 4 Ag (2 at 3.27 and 2 at 3.28 Å) and 10 La at 3.96 to 4.18 Å", "La3": "2 Co at 2.65 Å (98° apart), 3 Ag (1 at 3.45, 1 at 3.96 and 1 at 4.05 Å) and 11 La at 3.47 to 4.02 Å", "Co": "6 La (4 at 2.65 and 2 at 2.98 Å) [octahedron, uneven bonds, angles 82 to 98°]", "Ag": "9 La (7 at 3.11 to 3.45 and 2 at 3.96 to 4.05 Å)"}, "lowest_mixture_of_other_formulas": [{"formula": "LaAg", "space_group": "Pnma", "share_of_atoms": 0.375, "formation_energy_eV_per_atom": -0.268, "structure_is_by_analogy": true}, {"formula": "La4Co", "space_group": "I4_1/amd", "share_of_atoms": 0.312, "formation_energy_eV_per_atom": -0.05, "structure_is_from": "Alexandria"}, {"formula": "La3CoAg", "space_group": "Pnma", "share_of_atoms": 0.312, "formation_energy_eV_per_atom": -0.143, "structure_is_by_analogy": true}], "energy_above_that_mixture_meV_per_atom": 23}, "structure": {"cell": {"a": 9.261, "b": 12.919, "c": 4.019}, "sites": [["La", "2a", 0, 0, 0], ["La", "4g", 0.1497, 0.296, 0], ["La", "4h", 0.1638, 0.5649, 0.5], ["Co", "2c", 0, 0.5, 0], ["Ag", "4h", 0.0726, 0.824, 0.5]], "relaxed_in": "r²SCAN", "before_relaxation": {"source": "a calculated one from the Alexandria database", "space_group": "Pbam", "cell": {"a": 9.438, "b": 12.581, "c": 4.06}, "sites": [["La", "2a", 0, 0, 0], ["La", "4g", 0.137, 0.2986, 0], ["La", "4h", 0.1722, 0.5677, 0.5], ["Co", "2c", 0, 0.5, 0], ["Ag", "4h", 0.0849, 0.823, 0.5]]}}, "notes_on_the_results": {"notes": ["Its moments are too faint for the states to be ranked, so the kind of order isn't decided.", "DFT often gives a metal weak moments that the real one lacks, so this one's may not be real."]}, "run_times": {"relaxation_and_ground_state": ["The learned potential PET-OMat, first guess at the structure, which DFT may not use (16 atoms): 8 s on 4 vCPUs (AMD EPYC).", "r²SCAN single point, 2 runs (16 atoms): 22 s (72 k-points, light settings) and 56 s (20 k-points, spin-polarised) on 4 vCPUs (AMD EPYC).", "r²SCAN single point, 10 runs (16 atoms, spin-polarised): from 31 s (72 k-points, light settings) to 3.5 min (192 k-points) on 16 vCPUs (AMD EPYC), summing to 12 min.", "r²SCAN relaxation, 2 runs (16 atoms, 84 k-points, spin-polarised, 8 steps): 2.6 min each on 16 vCPUs (AMD EPYC).", "r²SCAN single point with band energies (16 atoms, 192 k-points, bands at 117 k-points, spin-polarised): 3.9 min on 16 vCPUs (AMD EPYC).", "Together these used 5.7 vCPU-hours."]}}